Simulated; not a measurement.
{"formula": "Mn2RuIr", "space_group": "P4/mmm", "property": "magnetocrystalline anisotropy and orbital moments", "method": {"name": "r²SCAN with spin–orbit coupling, in the projected form, by second variation, summed by tetrahedra, without the spins' canting", "program": "dft", "known_error": "On 20 ferromagnetic metals in our tests, given their measured structures and orders, it had the measured easy direction for 16 and the anisotropy constant within a factor of two for 10, but another order can reverse its sign. r²SCAN has no unique form for spins that can tilt. On 60 random magnets with small cells, in the DFT code but with smearing, older PAW data and coarser k-meshes, the spin–orbit part in its multicollinear form, which we trust less, differed from the projected form's by a median of 21%, and had the other sign for 6."}, "notes": ["In the calculated order, spins are opposed in all of the Mn–Mn pairs at 2.72 Å and in none at 3.63 Å. The real crystal's pattern can be another.", "With so heavy an element, second variation can be a third off a self-consistent result.", "The anisotropy is for 0 K, and includes the dipolar energy. We haven't tested the orbital moments against measurements.", "The remaining notes are on the crystal's structure and ground state.", "r²SCAN can give a metal moments that are too large, or that the real one lacks, and can choose the wrong order.", "r²SCAN's large moments on Mn made several metals' volumes over 5% too large in our tests."], "caution": "The crystal's structure or ground state is in some doubt; see the notes after the results.", "structure": {"cell": {"a": 3.846, "c": 3.631}, "sites": [["Mn", "2e", 0, 0.5, 0.5], ["Ru", "1a", 0, 0, 0], ["Ir", "1c", 0.5, 0.5, 0]], "relaxed_in": "r²SCAN", "starting_structure": "a calculated one from the Open Quantum Materials Database"}, "values": {"anisotropy_constant_MJ_per_m3": -15.1, "anisotropy_energy_meV_per_magnetic_atom": -2.5, "easy_plane_at_right_angles_to": "c", "direction_is_clear_of_the_k_point_error": true, "orbital_moments_μB": {"spins along c": {"Mn": 0.032}, "spins along a": {"Mn": 0.048}}}, "ground_state": {"method": "r²SCAN", "program": "dft", "energy_above_hull_meV_per_atom": null, "magnetic_order": "antiferromagnetic"}, "notes_on_the_results": {"notes": ["Spin–orbit coupling is added to the collinear state by second variation. In r²SCAN the spin moments within atomic spheres are Mn ±3.39 μB.", "The spins lie in the plane at right angles to c. Along c they cost 2.53 meV per magnetic atom more, so K = −15.08 MJ/m³, to within about 0.39 from the k-points and how they are summed.", "In meV per magnetic atom, the energy along a less that along c is made of −2.54 from spin–orbit coupling in second variation with smearing, −0.07 from removing the smearing and +0.08 from the dipolar fields between the atoms (without a sample's shape). Half the change in each element's spin–orbit energy is Mn −0.03, Ru −0.58, Ir −1.87. That splits what two elements cause together equally between them, and would add up to the first part if second order were exact.", "Orbital moments are means over a site's atoms, projected on orthogonalised (Löwdin) atomic orbitals, in second variation, and positive where parallel to the atom's spin.", "The dipolar part is summed over the spin density of the run without spin–orbit coupling. It leaves out each atom's field on itself, taking an atom to be all the points that lie nearest to it.", "In its projected form, r²SCAN sees the spin density only along the direction that is being tested, so a tilt of the spins away from that direction has no exchange field. Symmetry lets the spins cant when they lie along some of these directions. The projected form leaves out the energy of that canting, which can exceed the whole anisotropy, and reverse its sign.", "The finest k-mesh has 5,488 points. The directions' energies are summed on it by tetrahedra, which have no smearing but converge more slowly with the k-mesh. The density, the spin and orbital moments and the elements' shares have a Gaussian smearing of 0.1 eV. The PAW data and the cutoff, of 627 eV, are the defaults of the DFT code.", "The remaining notes are on the crystal's structure and ground state.", "The crystal's relaxation moved far from the starting structure.", "The crystal's relaxation began in space group Pmm2 with 4 atoms in the primitive cell, and ended within 0.03 Å of the higher symmetry of space group P4/mmm.", "The energy above the hull isn't given."]}, "run_times": {"this_property": ["r²SCAN single point (4 atoms, 686 k-points, spin-polarised): 36 s on 4 vCPUs (Intel Xeon).", "NumPy and SciPy, dipolar sum over the spin density: 2 s on 4 vCPUs (Intel Xeon).", "r²SCAN single point with force-theorem magnetic anisotropy, continued from the converged state (4 atoms, 686 k-points, 5,488-point k-mesh for the non-self-consistent bands, spin-polarised): 5.5 min on 4 vCPUs (Intel Xeon).", "Together these used 24 vCPU-minutes."]}}